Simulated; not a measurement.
{"formula": "CdSiP2", "space_group": "I-42d", "property": "the gap in a hybrid that is tuned to an exact condition in this crystal", "method": {"name": "an optimally tuned hybrid, starting from the crystal as relaxed in r²SCAN", "program": "Our DFT code; Quantum ESPRESSO 7.5 and the patched development version 8.0dev_s227 for the tuning; Wannier90 4.0.3", "run_in": "an optimally tuned hybrid with spin–orbit coupling", "in_general": "It is a PBE-based variant of Wing et al.'s hybrid (arXiv:2012.03278). Exact exchange has a share 1/ε∞ at long range. At short range it is tuned until removing an electron from a valence Wannier function costs its level's depth. Elements beyond Ni bring spin–orbit coupling. On 16 simple solids' measured cells, ours missed measured gaps by 0.13 eV on average, 0.4 at worst, allowing for omitted zero-point motion. Quantum ESPRESSO gives the energies, Wannier90 the function, pydefect the images' term and our DFT code the bands. Our own scripts find the share and the function's level and spread, and take spin–orbit coupling and off-mesh edges from a simpler hybrid.", "caveats": ["With r²SCAN's permittivity in place of a hybrid's, this version's gaps lay 0.1 eV under the published method's on average in 16 solids, and 0.3 eV under at most."]}, "notes": ["The crystal as relaxed in r²SCAN was calculated, with no atom moved, in a hybrid based on PBE whose share of exact exchange changes smoothly with the distance between electrons, from one value to another, and is half-way at 1.3 Å. That distance, set by a range parameter of 0.2 per bohr, is held fixed. Quantum ESPRESSO and Wannier90 tuned the share, and our DFT code gave the bands."], "structure": {"cell": {"a": 5.696, "c": 10.476}, "sites": [["Cd", "4a", 0, 0, 0], ["Si", "4b", 0, 0, 0.5], ["P", "8d", 0.2963, 0.25, 0.125]], "relaxed_in": "r²SCAN", "starting_structure": "a calculated one from the Open Quantum Materials Database"}, "values": {"band_gap_by_the_optimally_tuned_hybrid_in_eV": 2.08, "excess_of_the_least_direct_gap_over_the_band_gap_by_the_optimally_tuned_hybrid_in_eV": 0, "tuned_share_of_exact_exchange_at_short_range_in_%": 22.7, "spread_of_the_Wannier_function_that_it's_tuned_on_in_Å²": 3.11}, "notes_on_the_results": {"notes": ["At long range the share is 10.4%, the inverse of the electronic permittivity, which by perturbation theory in r²SCAN is 9.61, the mean of the principal values 9.41, 9.71 and 9.71.", "The share at short range was tuned on a Wannier function of the topmost isolated valence bands (11 per formula unit). Of the functions nearest to P, which make up 94% of the levels near the valence top, it had the highest mean level in a first trial. Its centre is at P, and its spread is 3.11 Å².", "In exact theory, taking an electron out of the highest filled level costs just that level's depth. A solid's bands are too spread out to show whether a hybrid obeys this, so it is asked of the function. In a cell of 40 atoms, with 0.23 eV added for the hole's periodic images, taking the electron out cost 0.04 eV more than the depth at a share of 20%, and 0.02 eV less than the depth at a share of 24%. A straight line through those gives the tuned share, 22.7%. An error of a tenth in the images' term would move that by 1.5 points.", "Band gap in the tuned hybrid, with spin–orbit coupling: 2.08 eV, direct, at Γ. Without the coupling the band gap is 2.09 eV."]}, "run_times": {"this_calculation": ["Our DFT code, r²SCAN DFPT permittivity and Born charges with their ground state (8 atoms, 5×5×5 k-mesh, 6×6×6 k-mesh for the field's response in a reduced basis): 2.0 min on 16 vCPUs (Intel Xeon).", "pydefect, image-charge correction: 2 s on 4 vCPUs (AMD EPYC).", "Our DFT code, PBE-based global hybrid single point with band energies (8 atoms, 75 k-points, bands at 3 k-points): 21 s on 16 vCPUs (AMD EPYC).", "Our DFT code, range-separated hybrid single point (8 atoms, 75 k-points): 37 s on 16 vCPUs (AMD EPYC).", "Our DFT code, r²SCAN+SOC single point with band energies (8 atoms, 32 k-points, with a search for the band edges over many further k-points): 51 s on 16 vCPUs (AMD EPYC).", "Our DFT code, PBE-based global hybrid+SOC single point (8 atoms, 75 k-points): 1.9 min on 16 vCPUs (Intel Xeon)."]}}